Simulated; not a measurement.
{"formula": "Ti4BBi2", "space_group": "I4/m", "property": "electric field gradients and quadrupole couplings", "method": {"name": "r²SCAN", "program": "dft", "known_error": "In our tests on 74 crystals, none a known magnet or with a U, 83 quadrupole couplings lay typically 10% from the measured ones, but small ones can be far off, and in four salts with nearly degenerate d orbitals Fe's Mössbauer splittings were mostly 1.6 to 3 times too large."}, "notes": ["The gradients are for atoms at rest. Vzz is the tensor's principal value of largest size. A coupling is the size of eQVzz/h, for the isotope's tabulated quadrupole moment Q (Stone, IAEA, INDC(NDS)-0833, 2021, and for Bi arXiv:2503.19488). A site's number counts its element's sites in the structure's order. The gradients are calculated with harder PAW data than usual, which can change the gradients at elements other than Bi by about a tenth.", "Spin–orbit coupling is left out, which can move the gradients at and beside Bi. In our tests it moved some heavy elements' by next to nothing, and Bi's in Bi₂Se₃ by over half.", "The remaining notes are on the crystal's structure and ground state.", "r²SCAN can give a metal moments that are too large, or that the real one lacks, and can choose the wrong order."], "caution": "Some of these results are doubtful; see the notes after them.", "values": {"sites": {"Ti1": {"Vzz_1e21_V_per_m2": 2.83, "asymmetry": 0.65, "isotope": "49Ti", "quadrupole_coupling_size_MHz": 16.9, "highest_NQR_line_MHz": 3.46}, "Ti2": {"Vzz_1e21_V_per_m2": 2.31, "asymmetry": 0.0, "isotope": "49Ti", "quadrupole_coupling_size_MHz": 13.8, "highest_NQR_line_MHz": 2.96}, "B": {"Vzz_1e21_V_per_m2": 0.32, "asymmetry": 0.15, "isotope": "11B", "quadrupole_coupling_size_MHz": 0.316, "highest_NQR_line_MHz": 0.159}, "Bi": {"Vzz_1e21_V_per_m2": -19.0, "asymmetry": 0.51, "Vzz_axis": "at right angles to c (towards a neighbouring Ti)", "isotope": "209Bi", "quadrupole_coupling_size_MHz": 194, "highest_NQR_line_MHz": 31.6}}}, "structure": {"cell": {"a": 10.328, "c": 4.862}, "sites": [["Ti", "8h", 0.0691, 0.1753, 0], ["Ti", "8h", 0.3095, 0.4237, 0], ["B", "4e", 0, 0, 0.3128], ["Bi", "8h", 0.1427, 0.6427, 0]], "relaxed_in": "r²SCAN", "starting_structure": "a guess, made by putting other elements into another crystal's structure, and relaxing or resizing it with learned potentials"}, "ground_state": {"method": "r²SCAN", "program": "dft", "energy_above_hull_meV_per_atom": 0, "magnetic_order": "antiferromagnetic"}, "notes_on_the_results": {"notes": ["By Löwdin's projections, Bi's p orbital along the axis of Vzz holds 1.26 electrons, and the two across it 1.26 each on average. These counts move charge from anions to cations, so they compare only between sites with like neighbours, and to about 0.03 electron. In our tests an imbalance of under 0.2 electron followed the gradient poorly.", "At Ti1, Ti2 and B, a coarser mesh of k-points may change the gradient by up to a quarter, or by 0.04 × 10²¹ V/m² where it is small.", "The gradients are those of the magnetic state, whose order, uneven filling of the orbitals or slight distortion can give a site a gradient or an asymmetry that the structure's symmetry forbids. Where it makes a site's atoms differ, the largest is given. Vzz runs from +2.63 to +2.83 at Ti1. An NQR line leaves out the hyperfine field of that order, which would split it.", "The remaining notes are on the crystal's structure and ground state.", "Learned potentials relaxed some other structures of this formula and put them higher, and DFT didn't calculate them, so one may still be lower."]}, "run_times": {"this_property": ["r²SCAN single point with electric field gradients, 2 runs (14 atoms, spin-polarised, 800 eV cutoff): 8.3 min (375 k-points) and 17 min (800 k-points) on 16 vCPUs (AMD EPYC).", "r²SCAN single point (14 atoms, 375 k-points, spin-polarised): 4.2 min on 16 vCPUs (AMD EPYC).", "Together these used 7.9 vCPU-hours."]}}